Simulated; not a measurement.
{"defect": "interstitial O", "place": "1.0 Å into the amorphous HfO₂ from interface 2, amorphous HfO₂ over amorphous SiO₂", "stack": "amorphous HfO₂ on amorphous SiO₂", "series": ["interstitial O in a stack of amorphous HfO₂ on amorphous SiO₂, by its depth at interface 2, amorphous HfO₂ over amorphous SiO₂"], "model": "The clean cell has 225 atoms and is 11.0 × 11.0 Å in the plane. It repeats 12 Å of amorphous HfO₂ and 12 Å of amorphous SiO₂, with no vacuum. The periodic stack has 12 Å of amorphous HfO₂ and 12 Å of amorphous SiO₂, with two abrupt interfaces and no hydrogen. Both glasses were melted and quenched together, with walls to keep their cations from mixing, on the learned potential NEP89, and then annealed on the learned potential PET-MAD, while a restraint kept the layers from polarising along the normal. This one was chosen from 12 that r²SCAN relaxed, by their energies, gaps, built-in fields and odd coordinations. r²SCAN aged it by keeping whichever of 441 local disturbances lowered it, and relaxed its atoms and its period at a fixed area. It is one model of many possible local structures.", "method": "Plane-wave PAW DFT in our DFT code, with waves that fade out about a cutoff of 510 eV and end at 561, the one k-point (¼, ¼, ¼) and 0.01 eV of Gaussian smearing. The meta-GGA r²SCAN and the screened hybrid HSE06 each relaxed all the atoms, at a fixed lattice. The learned potential PET-MAD, which knows no charge, relaxed 87 starts near this site and proposed 32 forms. Rough neutral single points, and then the relaxed states' orbitals, suggested which charges could be stable with the Fermi level between about -0.5 and 7.0 eV on HSE06's scale below. No charge past ±4 was tried, nor past ±2 in a cell that differs from the clean one only by an O atom or an added H. r²SCAN relaxed the likeliest forms, and some that were built by rule, with the charge +2, +1, 0, −1 or −2. In each charge that it held, it also relaxed any new form among the lowest two that another learned potential found from those forms and 32 or more distortions. That search had two rounds, whose starts and forms are counted together, repeats included. The second had more and other distortions, and handed up to twice as many forms to r²SCAN. HSE06 relaxed the lowest of them and further starts, with the charge +2, +1, 0, −1 or −2. Each charge's lowest state was then solved again, in every functional, with a free spin and a search for lower electronic states. A charge counts only if it stays at the defect. Its periodic images are removed by this study's own solution of Komsa and Pasquarello's model, with a Gaussian charge and a fitted dipole between layers of calculated permittivity, lined up at the far atoms. As a check, HSE06 relaxed each state again in a cell of twice the area, without that search. A layer's band edges are calculated apart, in the same functional on a k-mesh, and lined up by the potential at its inner atoms. They are the bulk material's, and lack a thin layer's confinement, though a monolayer's are those of the lone sheet. A crystal's have r²SCAN's shift from spin–orbit coupling, which nothing else has, and a glass's lie in the tails of its bands. No energy has vibrations or temperature.", "known_errors": "Against 10 measured levels of dangling bonds at Si and SiC under SiO₂, HSE06 was 0.58 eV off on average (28% of the gap). That failed our check, as it did no better between like cases than predicting no change. On Si its +1/0 levels were on average 0.31 eV too low (28%), and its 0/−1 levels 0.13 eV too high (12%). On SiC those of a C adatom over a second-layer C, which may not be the measured centre, were 2.01 eV too high (62%). Against 46 measured levels of main-group defects in bulk crystals, placed in the middle of such stacks' channels, HSE06 gave a value for 43, and was 0.13 eV off on average (7% of the gap). That missed our marks, but beat predicting no change between like cases. Against 24 measured levels of transition metals placed likewise, HSE06 was 0.18 eV off on average (13% of the gap). That passed our check. Against 9 measured levels in insulators, which are less surely assigned, HSE06 gave a value for 7, and was 0.54 eV off on average (8% of the insulator's calculated gap), mostly too low. That missed our marks, but beat predicting no change between like cases. Against 36 measured valence offsets at insulators, HSE06 was 0.73 eV off on average (36% of their size), mostly too low. That missed our marks, but beat predicting no change between like cases. HSE06's isotropic hyperfine couplings were a median of 22% from 9 measured ones. That missed our marks, but beat predicting no change between like cases. This stack's HSE06 barrier for holes from amorphous HfO₂ into amorphous SiO₂, as a mean over its interfaces, is 0.37 eV (36%) under the median of 2 laboratories' measurements. A 4×4 k-mesh moved r²SCAN's formation energies of seven defects by up to 0.03 eV (about 1%) in a stack on Si that is 12 Å wide, and a Si vacancy's by 0.18 eV (about 5%) in one of 11 Å. The search for forms had one round unless the method says two, and it can miss a lower one, above all in a glass. After one round, a harder search put some charge over 0.1 eV lower in r²SCAN in 18 of 70 random defects, by 0.55 eV on average (19% of those formation energies) and up to 1.3. After two, a third round did so in 8 of 50 others, by 0.47 eV on average (23% of those formation energies) and up to 1.0. A state with fewer than two unpaired electrons had our DFT code's light search for lower electronic states, and its standard one lowered none of 180 such states. In 139 defects, VASP's r²SCAN levels on the same structures differed by 0.02 eV on average (0.8% of the first layer's HSE06 gap).", "notes": ["In HSE06's charge 0, −1 and −2 the added atom has pushed one of the stack's own over 2 Å away. The place given is the added atom's, and the trap may lie several Å from it.", "In HSE06's charge −2 the atoms that have moved or rebonded reach nearly or right across the cell, so that form may need its own periodic images. ", "A level within about 1 eV of an edge of amorphous HfO₂ may be that of a carrier which the glass traps by itself, beside the defect."], "conventions": "Edges, levels and orbitals count from each functional's own valence edge of amorphous HfO₂, where that layer comes nearest to the defect. A formation energy has the Fermi level there, and exchanges atoms with O₂ molecules. Atoms keep their numbers in the clean stack. The near atoms' places count from the defect's centre, with z across the layers. Each is at its periodic image nearest that, so a bond may cross the cell's edge. An IAO charge is an atom's charge in our DFT code's intrinsic atomic orbitals. A distortion includes any shift of whole layers against each other, which so small a cell can exaggerate.", "band_edges_eV": {"HSE06": {"amorphous HfO₂": {"valence": 0.0, "conduction": 5.55}, "amorphous SiO₂": {"valence": -0.48, "conduction": 6.99}}, "HISS": {"amorphous HfO₂": {"valence": 0.0, "conduction": 6.36}, "amorphous SiO₂": {"valence": -0.6, "conduction": 7.95}}, "TASK": {"amorphous HfO₂": {"valence": 0.0, "conduction": 5.32}, "amorphous SiO₂": {"valence": -0.5, "conduction": 8.0}}, "r²SCAN": {"amorphous HfO₂": {"valence": 0.0, "conduction": 4.44}, "amorphous SiO₂": {"valence": -0.4, "conduction": 5.96}}}, "lowest held charges as the Fermi level rises through the gap of amorphous HfO₂": {"HSE06": ["+2 (with carriers in a trap beside the site)", "0", "−2"], "HISS": ["+2 (with carriers in a trap beside the site)", "0", "−2"], "TASK": ["+2 (with carriers in a trap beside the site)", "0", "−2"], "r²SCAN": ["+2 (with carriers in a trap beside the site)", "0", "−2"]}, "U = E(q+1) + E(q−1) − 2E(q), in eV, by q": {"−1": {"HSE06": -0.73, "HISS": -0.81, "TASK": -0.53, "r²SCAN": -0.39}}, "to_add_to_HSE06's_formation_energies_eV": {"with O from amorphous HfO₂ that is in equilibrium with the element Hf": 5.2}, "agreement_of_the_functionals": {"formation_energies_of_one_sign": "4 of 5"}, "run_times": ["r²SCAN relaxation in our DFT code, 51 runs (225 to 226 atoms): 109 to 1,797 s each on 16 vCPUs (AMD EPYC, AMD EPYC 9755, AMD EPYC 9R45, Intel Xeon, Intel Xeon 6975P-C, Intel Xeon Platinum 8488C).", "search of the defect's forms with the learned potential PET-MAD, 2 runs (226 atoms): 443 to 471 s each on 16 vCPUs (AMD EPYC, Intel Xeon).", "r²SCAN single point with a search for lower states in our DFT code, 6 runs (225 to 226 atoms): 203 to 832 s each on 16 vCPUs (AMD EPYC, Intel Xeon).", "r²SCAN rough single points on the proposed forms in our DFT code, 8 runs (226 atoms): 134 to 482 s each on 16 vCPUs (AMD EPYC, Intel Xeon, Intel Xeon 6975P-C).", "relaxations with a learned potential, and not DFT, 10 runs (226 atoms): 6 to 18 s each on one shared H100.", "HSE06 relaxation in our DFT code, 4 runs (225 to 226 atoms): 540 to 1,969 s each on 16 vCPUs (AMD EPYC, Intel Xeon).", "HSE06 single point with a search for lower states in our DFT code (225 atoms): 48 s on one H200.", "HSE06 relaxation in our DFT code, 2 runs (226 atoms): 1,222 to 1,392 s each on 32 vCPUs (Intel Xeon).", "HSE06 single point with a search for lower states in our DFT code, 9 runs (226 atoms): 951 to 2,631 s each on 32 vCPUs (AMD EPYC, Intel Xeon).", "HISS single point with a search for lower states in our DFT code, 5 runs (226 atoms): 1,003 to 2,134 s each on 32 vCPUs (AMD EPYC).", "HISS single point with a search for lower states in our DFT code (225 atoms): 75 s on one H200.", "TASK single point with a search for lower states in our DFT code, 6 runs (225 to 226 atoms): 191 to 377 s each on 16 vCPUs (AMD EPYC, Intel Xeon).", "HSE06 relaxation in our DFT code, 6 runs (450 to 451 atoms): 43 to 161 s each on one H100."]}